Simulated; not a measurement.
{"formula": "La4Au3In", "space_group": "Pmm2", "property": "orbital make-up of the electronic states", "method": {"name": "r²SCAN, with Löwdin's projections of the states", "program": "our DFT code", "known_error": "In our tests on 61 crystals, our DFT code and VASP agreed within 0.05 eV on a centre and 1 point on a share nine times in ten, but another choice of orbitals often changes a share by 10 to 60% of itself, and typically moves a centre by 0.1 eV, or by 0.3 for an early metal's d and 0.7 for a metal's p."}, "notes": ["Our DFT code projects the states on free atoms' orbitals, made orthogonal by Löwdin's method, and our own script averages over energy, so counts and shares are approximate.", "A shell's centre is the mean energy of the middle 80% of its filled states, over all its element's atoms, and its marks are the means around their 10% and 90% points. Its count includes its share of the bonds, so a formally empty shell has one too.", "Energies are from the Fermi level, and states are counted down to −12 eV, or −17 for La 5d, In 5s and In 5p. A shell may have gaps between its marks, so its centre is a mean and needn't be a level. Weight in a distant band can pull a mark far out, and the centre too.", "Densities of states are of both spins, and are converged to about 5%, except beside narrow peaks and in dips. Those at the Fermi level are averaged over about 0.1 eV, so beside a steep edge they take in its tail.", "The rest of the states lies in shells that aren't named, such as most elements' outer s, or in no orbital, as between the atoms. Most metals' empty p shells aren't projected on, so their neighbours' counts and shares take in part of that weight.", "The d shell of La is wide enough to take in part of the neighbours' states, so its weight in the filled states and at the Fermi level can be too high.", "The f shell of La is empty in the free atom, so its count is mixed in from other states, and its weight in the filled states and at the Fermi level depends much on the projection.", "These states are calculated without spin–orbit coupling, which would split Au 5d and In 5p."], "caution": "The crystal's structure or ground state is in some doubt; see the notes after the results.", "structure": {"cell": {"a": 4.072, "b": 4.841, "c": 11.734}, "sites": [["La", "1a", 0, 0, 0], ["La", "1b", 0, 0.5, 0.2917], ["La", "1c", 0.5, 0, 0.5122], ["La", "1d", 0.5, 0.5, 0.7733], ["Au", "1a", 0, 0, 0.7276], ["Au", "1b", 0, 0.5, 0.5604], ["Au", "1c", 0.5, 0, 0.2334], ["In", "1d", 0.5, 0.5, 0.0682]], "relaxed_in": "r²SCAN", "starting_structure": "a calculated one from the Alexandria database"}, "values": {"filled_shells": {"La 5d": {"electrons_per_atom": 2.2, "centre_eV": -2.05, "lower_mark_eV": -5.5, "upper_mark_eV": -0.2}, "La 4f": {"electrons_per_atom": 0.2, "centre_eV": -1.81, "lower_mark_eV": -5.2, "upper_mark_eV": -0.1}, "Au 5d": {"electrons_per_atom": 9.5, "centre_eV": -4.97, "lower_mark_eV": -5.6, "upper_mark_eV": -4.3}, "In 5s": {"electrons_per_atom": 1.2, "centre_eV": -5.41, "lower_mark_eV": -6.6, "upper_mark_eV": -3.0}, "In 5p": {"electrons_per_atom": 2.2, "centre_eV": -1.49, "lower_mark_eV": -4.4, "upper_mark_eV": -0.3}}, "states_at_the_fermi_level_per_eV_per_atom": 0.82, "mean_states_per_eV_per_atom_in_ranges_from_the_fermi_level": {"−1.5 to 0 eV": 0.72, "−0.3 to 0 eV": 0.81, "0 to 0.3 eV": 1.03, "0 to 1.5 eV": 1.17}, "shares_at_the_fermi_level_percent": {"La 5d": 59, "In 5p": 11, "La 4f": 7, "Au 5d": 3, "In 5s": 1, "the rest": 19}, "states_at_the_fermi_level_per_eV_per_atom_of_its_element": {"La 5d": 0.98, "La 4f": 0.12, "Au 5d": 0.057, "In 5s": 0.034, "In 5p": 0.73}}, "ground_state": {"method": "r²SCAN", "program": "our DFT code", "energy_above_hull_meV_per_atom": 49, "magnetic_order": "ferromagnetic", "kind_of_order_is_decided_in_this_method": false}, "notes_on_the_results": {"notes": ["Within 1.5 eV of the Fermi level the density of states, per eV and atom and averaged over about 0.1 eV, is highest (1.64) at +0.85 eV. Within 1.5 eV of the Fermi level it is lowest (0.43) at the lower end of that range.", "The remaining notes are on the crystal's structure and ground state.", "The magnetic order is undecided, since a rougher run with opposed spins, which are slight within the atomic spheres, ended near or below parallel spins and wasn't followed up. DFT often gives a metal weak moments that the real one lacks, so this one's may not be real."]}, "run_times": {"this_property": ["Our DFT code, r²SCAN single point with density of states, 2 runs (8 atoms, 1,344-point k-mesh for the density of states, spin-polarised): 2.0 min (216 k-points) and 3.6 min (715 k-points) on 16 vCPUs (AMD EPYC)."]}}